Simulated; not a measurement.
{"formula": "RbGdO2", "space_group": "R-3m", "property": "electric field gradients and quadrupole couplings", "method": {"name": "r²SCAN", "program": "dft", "known_error": "In our tests on 74 crystals, none a known magnet or with a U, 83 quadrupole couplings lay typically 10% from the measured ones, but small ones can be far off, and in four salts with nearly degenerate d orbitals Fe's Mössbauer splittings were mostly 1.6 to 3 times too large."}, "notes": ["The gradients are for atoms at rest. Vzz is the tensor's principal value of largest size. A coupling is the size of eQVzz/h, for the isotope's tabulated quadrupole moment Q (Stone, IAEA, INDC(NDS)-0833, 2021).", "Spin–orbit coupling is left out, which can move the gradients at and beside Gd. In our tests it moved some heavy elements' by next to nothing, and Bi's in Bi₂Se₃ by over half.", "The gradient at Gd is less sure than the known error says: in our tests on three metals, Gd's was 0.4 to 1.6 times the measured one.", "The gradients are those of the magnetic state, whose order, uneven filling of the orbitals or slight distortion can give a site a gradient or an asymmetry that the structure's symmetry forbids. Where it makes a site's atoms differ, the largest is given. An NQR line leaves out the hyperfine field of that order, which would split it.", "The remaining notes are on the crystal's structure and ground state.", "The gap in r²SCAN is typically 20 to 30% too narrow, by our tests.", "r²SCAN can choose the wrong magnetic order, or give one to a crystal that really has none."], "structure": {"cell": {"a": 3.542, "c": 19.568}, "sites": [["Rb", "3a", 0, 0, 0], ["Gd", "3b", 0, 0, 0.5], ["O", "6c", 0, 0, 0.2261]], "relaxed_in": "r²SCAN", "starting_structure": "a measured one from the Crystallography Open Database"}, "values": {"sites": {"Rb": {"Vzz_1e21_V_per_m2": -11.6, "asymmetry": 0.0, "Vzz_axis": "along c", "isotope": "87Rb", "quadrupole_coupling_size_MHz": 37.5, "highest_NQR_line_MHz": 18.8}, "Gd": {"Vzz_1e21_V_per_m2": 18.9, "asymmetry": 0.0, "isotope": "155Gd", "quadrupole_coupling_size_MHz": 582, "highest_NQR_line_MHz": 291}, "O": {"Vzz_1e21_V_per_m2": 0.31, "asymmetry": 0.04, "isotope": "17O", "quadrupole_coupling_size_MHz": 0.194, "highest_NQR_line_MHz": 0.058}}}, "ground_state": {"method": "r²SCAN", "program": "dft", "energy_above_hull_meV_per_atom": 0, "magnetic_order": "antiferromagnetic"}, "run_times": {"this_property": ["r²SCAN single point with electric field gradients (8 atoms, 392 k-points, spin-polarised): 24 s on 16 vCPUs (AMD EPYC)."]}}